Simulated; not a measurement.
{"formula": "LiRh(CO3)2", "space_group": "R-3", "property": "electric field gradients and quadrupole couplings", "method": {"name": "r²SCAN", "program": "dft", "known_error": "In our tests on 74 crystals, 83 quadrupole couplings of various elements lay typically 10% from the measured ones, and within 25% four times in five, though small ones can be far off."}, "notes": ["The gradients are for atoms at rest. Vzz is the tensor's principal value of largest size. A coupling is the size of eQVzz/h, for the isotope's tabulated quadrupole moment Q (Stone, IAEA, INDC(NDS)-0833, 2021).", "The remaining notes are on the crystal's structure and ground state.", "In our tests on compounds of Rh, Ir, Pd, Pt or Au with oxygen or a halogen, the gap in r²SCAN was typically 30 to 50% narrower than HSE06's, which may itself be too wide."], "caution": "Some of these results are doubtful; see the notes after them.", "structure": {"cell": {"a": 4.615, "c": 14.831}, "sites": [["Li", "3a", 0, 0, 0], ["Rh", "3b", 0, 0, 0.5], ["C", "6c", 0, 0, 0.2447], ["O", "18f", 0.0023, 0.2794, 0.2459]], "relaxed_in": "r²SCAN", "starting_structure": "a calculated one, made by putting other elements into a structure from the Materials Project or the Crystallography Open Database and relaxing it with the learned potential PET-OMat"}, "values": {"sites": {"Li": {"Vzz_1e21_V_per_m2": -0.075, "asymmetry": 0.0, "Vzz_axis": "along c", "isotope": "7Li", "quadrupole_coupling_size_MHz": 0.072, "highest_NQR_line_MHz": 0.036}, "Rh": {"Vzz_1e21_V_per_m2": -0.42, "asymmetry": 0.0}, "C": {"Vzz_1e21_V_per_m2": 2.71, "asymmetry": 0.0}, "O": {"Vzz_1e21_V_per_m2": 12.4, "asymmetry": 0.86, "isotope": "17O", "quadrupole_coupling_size_MHz": 7.7, "highest_NQR_line_MHz": 2.08}}}, "ground_state": {"method": "r²SCAN", "program": "dft", "energy_above_hull_meV_per_atom": 0, "magnetic_order": "none"}, "notes_on_the_results": {"notes": ["Where the asymmetry is near 1, Vzz's sign and axis say little."]}, "run_times": {"this_property": ["r²SCAN single point with electric field gradients (10 atoms, 448 k-points): 12 s on 4 vCPUs (Intel Xeon)."]}}